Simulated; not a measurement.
{"formula": "Ba2MgPd3As4", "space_group": "P-4m2", "property": "orbital make-up of the electronic states", "method": {"name": "r²SCAN, with Löwdin's projections of the states", "program": "our DFT code", "known_error": "In our tests on 61 crystals, our DFT code and VASP agreed within 0.05 eV on a centre and 1 point on a share nine times in ten, but another choice of orbitals often changes a share by 10 to 60% of itself, and typically moves a centre by 0.1 eV, or by 0.3 for an early metal's d and 0.7 for a metal's p."}, "notes": ["Our DFT code projects the states on free atoms' orbitals, made orthogonal by Löwdin's method, and our own script averages over energy, so counts and shares are approximate.", "A shell's centre is the mean energy of the middle 80% of its filled states, over all its element's atoms, and its marks are the means around their 10% and 90% points. Its count includes its share of the bonds, so a formally empty shell has one too.", "Energies are from the Fermi level, and states are counted down to −12 eV, or −17 for Ba 5p, As 4s and As 4p. A shell may have gaps between its marks, so its centre is a mean and needn't be a level. Weight in a distant band can pull a mark far out, and the centre too.", "Densities of states are of both spins, and are converged to about 5%, except beside narrow peaks and in dips. Those at the Fermi level are averaged over about 0.1 eV, so beside a steep edge they take in its tail.", "The rest of the states lies in shells that aren't named, such as most elements' outer s, or in no orbital, as between the atoms. Most metals' empty p shells aren't projected on, so their neighbours' counts and shares take in part of that weight.", "The empty d shell of Ba is projected on for the shares, and not for the counts.", "The d shell of Ba is wide enough to take in part of the neighbours' states, so its weight at the Fermi level can be too high.", "These states are calculated without spin–orbit coupling, which would split Ba 5p."], "values": {"filled_shells": {"Ba 5p": {"electrons_per_atom": 6.0, "centre_eV": -13.31, "lower_mark_eV": -13.7, "upper_mark_eV": -11.9}, "Pd 4d": {"electrons_per_atom": 9.3, "centre_eV": -3.1, "lower_mark_eV": -4.8, "upper_mark_eV": -1.3}, "As 4s": {"electrons_per_atom": 1.8, "centre_eV": -10.9, "lower_mark_eV": -12.6, "upper_mark_eV": -6.0}, "As 4p": {"electrons_per_atom": 4.1, "centre_eV": -3.0, "lower_mark_eV": -5.4, "upper_mark_eV": -0.7}}, "states_at_the_fermi_level_per_eV_per_atom": 0.33, "mean_states_per_eV_per_atom_in_ranges_from_the_fermi_level": {"−1.5 to 0 eV": 0.58, "−0.3 to 0 eV": 0.38, "0 to 0.3 eV": 0.33, "0 to 1.5 eV": 0.25}, "shares_at_the_fermi_level_percent": {"As 4p": 50, "Pd 4d": 30, "Ba 5d": 12, "As 4s": 2, "the rest": 6}, "states_at_the_fermi_level_per_eV_per_atom_of_its_element": {"Ba 5d": 0.19, "Pd 4d": 0.33, "As 4s": 0.019, "As 4p": 0.42}}, "structure": {"cell": {"a": 4.523, "c": 10.642}, "sites": [["Ba", "2g", 0, 0.5, 0.2593], ["Mg", "1a", 0, 0, 0], ["Pd", "1b", 0.5, 0.5, 0], ["Pd", "2g", 0, 0.5, 0.611], ["As", "1c", 0.5, 0.5, 0.5], ["As", "1d", 0, 0, 0.5], ["As", "2g", 0, 0.5, 0.8608]], "relaxed_in": "r²SCAN", "starting_structure": "a calculated one from the Alexandria database"}, "ground_state": {"method": "r²SCAN", "program": "our DFT code", "energy_above_hull_meV_per_atom": 33, "magnetic_order": "none"}, "notes_on_the_results": {"notes": ["Within 1.5 eV of the Fermi level the density of states, per eV and atom and averaged over about 0.1 eV, is highest (0.76) at −1.10 eV. Within 1.5 eV of the Fermi level it is lowest (0.14) at +1.20 eV."]}, "run_times": {"this_property": ["Our DFT code, r²SCAN single point with density of states, 2 runs (10 atoms, 256 k-points, 1,575-point k-mesh for the density of states): 38 to 39 s each on 16 vCPUs (AMD EPYC).", "Of these, the runs added for the analysis of the shells (methods run: r²SCAN) used 10 vCPU-minutes.", "Of these, the runs added for the analysis of the Fermi level (methods run: r²SCAN) used 10 vCPU-minutes.", "A calculation may also rest on runs that weren't added for it."]}}